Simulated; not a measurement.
{"material": "amorphous Si₇₅Y₂₅ oxide", "family": "silicate glasses and oxynitrides", "design": {"base": "Si", "second": "Y", "second_percent": 25, "third": null, "third_percent": 0, "fourth": null, "fourth_percent": 0, "nitrogen": 0}, "nominal_atomic_percent": {"O": 65.22, "Si": 26.09, "Y": 8.7}, "method": "One cell of this glass, which learned potentials quenched from the melt and DFT then relaxed. One cell's values scatter about the glass's. Springs kept the hot anions from pairing. So fast a quench leaves more disorder than a real glass has, and the composition may really crystallise or unmix. VASP then calculated the cells in r²SCAN+rVV10 at one k-point, without spin. A cell counts as relaxed if no force is over 0.15 eV/Å. A learned potential proposes how the ions follow a strain or a field, and directions in which it slides are pinned. That can leave one cell's modulus a fifth too high. The moduli are Voigt's averages, an upper bound. Neighbours are counted within 1.32 times the cation's usual distance to its three nearest anions, and their means are over the cations. The mean bond length averages each kind of bond's median. The formation energy is from the elements' crystals and molecules, whose runs had their own cutoff and k-meshes, with no correction. The electrons' responses are plain r²SCAN's. The spectrum is of independent electrons on a finer mesh, with the empty bands raised by HSE06's shift. Tauc's line is fitted where α is 30,000 to 200,000 per cm, and no gap is given where it ends well below the cells' lowest transitions. The index is at 633 nm, from ε∞ in a finite field, with that spectrum's dispersion.", "check_against_measurements": {"summary": "Against measurements on dense films and bulk glasses of oxides and oxynitrides, this method's mean error, and its root-mean-square error in a change, were: density 1% low and 5% (45 cases); Young's modulus 18% low and 21% (29 cases); index 1% high and 3% (34 cases); dielectric constant κ 3% low and 37% (76 cases); Tauc gap 13% low and 23% (31 cases, and 1 with no value). Over amorphous materials of all sorts, they were 1% high and 2% for 50 bond lengths, and 1% high and 13% for 53 coordination numbers. No formation energy or thermal conductivity was compared.", "properties": {"density": {"bar": "met", "least_change_taken_as_resolved": "12%"}, "Young's modulus": {"bar": "missed, with an error in a change of 21% (23% among films), against a bar of 11% and 64% for predicting no change", "least_change_taken_as_resolved": "26%"}, "refractive index": {"bar": "missed, with an error in a change of 4.1% among films, against a bar of 3.5% and 19% for predicting no change", "least_change_taken_as_resolved": "7%"}, "dielectric constant κ": {"bar": "missed, with an error in a change of 37% (45% among films), against a bar of 15% and 90% for predicting no change", "least_change_taken_as_resolved": "57%"}, "Tauc gap": {"bar": "missed, with an error in a change of 23%, against a bar of 9% and 39% for predicting no change", "least_change_taken_as_resolved": "26%"}, "mean bond length": {"bar": "missed, with an error in a change of 2.7% among films, against a bar of 2% and 22% for predicting no change", "least_change_taken_as_resolved": "4%"}, "mean coordination number": {"bar": "missed, with an error in a change of 13% (15% among films), against a bar of 10% and 69% for predicting no change", "least_change_taken_as_resolved": "17%"}}}, "atoms_in_the_cell": {"O": 67, "Si": 26, "Y": 10}, "density_g_per_cm3": 3.231, "youngs_modulus_gpa": 88.455, "mean_coordination": 4.639, "mean_bond_length_angstrom": 1.873, "formation_energy_ev_per_atom": -3.216, "bulk_modulus_gpa": 65.881, "shear_modulus_gpa": 34.655, "failures": [], "structure_from_the_learned_potential": {"cubic_cell_side_angstrom": 11.183, "positions_angstrom": {"O": [[2.472, 4.55, 8.836], [9.359, 1.586, 9.215], [10.731, 9.534, 8.82], [4.754, 4.817, 4.322], [2.482, 5.895, 1.401], [7.95, 0.779, 7.132], [0.223, 6.377, 2.7], [9.377, 5.47, 4.61], [9.572, 2.505, 3.263], [5.669, 9.605, 10.01], [0.281, 9.196, 4.022], [0.507, 0.517, 9.744], [10.624, 2.261, 0.811], [10.376, 8.922, 6.331], [9.084, 9.117, 1.96], [8.183, 9.193, 7.904], [9.211, 10.571, 4.573], [7.601, 6.452, 9.058], [3.894, 7.888, 0.258], [2.395, 8.004, 2.871], [11.143, 5.104, 9.445], [7.336, 3.121, 5.693], [9.904, 7.126, 8.149], [4.897, 9.04, 6.845], [8.878, 8.098, 4.298], [10.77, 9.955, 0.258], [2.421, 10.607, 2.978], [2.767, 9.414, 5.298], [1.006, 3.687, 2.378], [3.83, 1.695, 3.347], [6.26, 9.625, 1.459], [5.626, 2.75, 0.053], [4.415, 5.278, 10.981], [6.795, 7.526, 0.031], [0.309, 7.519, 10.379], [1.97, 9.599, 10.101], [1.508, 3.443, 10.949], [7.001, 4.856, 10.948], [6.811, 0.658, 9.422], [4.012, 10.989, 8.56], [0.477, 2.81, 8.586], [4.91, 6.515, 2.199], [4.059, 0.056, 1.208], [3.905, 6.695, 8.49], [7.905, 6.934, 6.343], [2.997, 5.192, 6.445], [0.322, 2.701, 5.474], [8.074, 2.852, 1.078], [2.376, 1.466, 6.942], [4.13, 2.264, 8.855], [9.122, 6.348, 0.191], [7.205, 2.977, 8.455], [7.001, 0.837, 4.072], [5.218, 9.335, 4.136], [5.9, 4.756, 7.304], [6.942, 6.349, 3.889], [8.664, 4.73, 7.362], [8.179, 9.848, 10.839], [8.928, 0.458, 1.56], [4.139, 7.183, 5.139], [1.324, 6.778, 7.96], [2.207, 5.612, 4.094], [4.979, 1.119, 6.539], [10.937, 0.854, 7.162], [1.071, 0.222, 5.028], [6.259, 4.218, 2.318], [1.907, 1.449, 1.372]], "Si": [[6.704, 3.644, 0.832], [10.024, 9.206, 4.783], [1.108, 3.953, 9.502], [1.828, 6.519, 2.75], [4.291, 8.786, 5.385], [3.541, 5.714, 5.028], [1.649, 10.068, 4.325], [3.811, 1.176, 7.671], [10.88, 1.417, 8.699], [9.315, 2.061, 1.73], [8.446, 6.28, 7.714], [3.924, 6.355, 0.807], [0.132, 6.66, 9.082], [7.706, 6.303, 10.689], [8.309, 6.607, 4.773], [9.249, 10.238, 0.819], [3.07, 0.807, 2.274], [0.96, 1.392, 6.139], [0.969, 2.745, 1.127], [6.726, 9.14, 11.164], [9.712, 8.887, 7.791], [5.753, 5.513, 3.167], [0.484, 10.103, 10.037], [2.698, 5.872, 7.893], [7.232, 3.92, 7.09], [7.877, 1.504, 8.579]], "Y": [[11.077, 4.276, 4.011], [6.358, 10.392, 7.727], [7.336, 9.99, 3.375], [3.722, 8.727, 9.283], [5.451, 2.179, 4.678], [5.08, 4.221, 9.308], [4.081, 9.137, 2.096], [10.528, 7.573, 1.137], [8.837, 1.482, 5.157], [4.9, 0.819, 10.473]]}}, "structure_relaxed_by_dft": {"cubic_cell_side_angstrom": 11.142, "positions_angstrom": {"O": [[2.438, 4.536, 8.807], [9.322, 1.553, 9.218], [10.712, 9.528, 8.797], [4.76, 4.778, 4.311], [2.436, 5.883, 1.383], [7.915, 0.795, 7.114], [0.208, 6.334, 2.731], [9.313, 5.439, 4.598], [9.52, 2.507, 3.248], [5.657, 9.556, 9.95], [0.278, 9.141, 3.971], [0.556, 0.54, 9.72], [10.585, 2.216, 0.81], [10.378, 8.9, 6.305], [9.057, 9.065, 1.952], [8.163, 9.179, 7.855], [9.186, 10.541, 4.558], [7.582, 6.458, 9.035], [3.874, 7.851, 0.241], [2.378, 7.977, 2.872], [11.073, 5.105, 9.391], [7.336, 3.124, 5.668], [9.875, 7.131, 8.113], [4.875, 8.994, 6.843], [8.847, 8.072, 4.286], [10.751, 9.941, 0.271], [2.415, 10.566, 2.958], [2.76, 9.367, 5.283], [1.003, 3.655, 2.383], [3.803, 1.704, 3.355], [6.241, 9.594, 1.443], [5.579, 2.727, 0.051], [4.388, 5.224, 10.955], [6.768, 7.485, 0.055], [0.314, 7.513, 10.345], [2.0, 9.572, 10.09], [1.47, 3.441, 10.903], [6.971, 4.83, 10.892], [6.766, 0.668, 9.408], [3.984, 10.951, 8.51], [0.435, 2.813, 8.529], [4.865, 6.485, 2.192], [4.077, 0.057, 1.225], [3.922, 6.633, 8.472], [7.852, 6.922, 6.317], [2.995, 5.148, 6.43], [0.238, 2.652, 5.459], [8.04, 2.826, 1.047], [2.344, 1.462, 6.903], [4.099, 2.275, 8.802], [9.105, 6.31, 0.21], [7.192, 2.99, 8.432], [6.983, 0.845, 4.062], [5.215, 9.303, 4.129], [5.892, 4.766, 7.258], [6.908, 6.352, 3.85], [8.66, 4.733, 7.349], [8.168, 9.795, 10.786], [8.868, 0.439, 1.578], [4.144, 7.145, 5.124], [1.334, 6.779, 7.926], [2.225, 5.575, 4.08], [4.96, 1.123, 6.5], [10.879, 0.81, 7.152], [1.047, 0.195, 5.0], [6.245, 4.198, 2.301], [1.923, 1.441, 1.339]], "Si": [[6.669, 3.619, 0.813], [9.996, 9.173, 4.76], [1.068, 3.946, 9.457], [1.816, 6.486, 2.758], [4.289, 8.747, 5.372], [3.551, 5.676, 5.018], [1.645, 10.006, 4.294], [3.783, 1.181, 7.623], [10.838, 1.401, 8.681], [9.267, 2.041, 1.722], [8.416, 6.285, 7.685], [3.89, 6.32, 0.795], [0.131, 6.659, 9.044], [7.688, 6.273, 10.66], [8.262, 6.592, 4.75], [9.224, 10.194, 0.818], [3.067, 0.807, 2.271], [0.925, 1.356, 6.114], [0.963, 2.726, 1.121], [6.709, 9.099, 11.111], [9.697, 8.888, 7.76], [5.732, 5.49, 3.146], [0.514, 10.08, 10.017], [2.693, 5.846, 7.866], [7.226, 3.926, 7.06], [7.842, 1.507, 8.57]], "Y": [[11.006, 4.251, 4.0], [6.333, 10.368, 7.695], [7.317, 9.977, 3.35], [3.722, 8.683, 9.221], [5.445, 2.191, 4.655], [5.059, 4.219, 9.252], [4.076, 9.094, 2.08], [10.51, 7.538, 1.157], [8.835, 1.488, 5.156], [4.835, 0.816, 10.43]]}}, "run_times": ["melt and quench on the learned potential PET-MAD-S 1.6 (with VASP's single points, to correct its pressure), 6 runs (98 to 103 atoms): 5,179 to 6,563 s each on 4 vCPUs (AMD EPYC).", "r²SCAN+rVV10 relaxation in VASP, 6 runs (98 to 103 atoms): 454 to 1,474 s each on 16 vCPUs (AMD EPYC, Intel Xeon).", "r²SCAN response to a field in VASP, 4 runs (98 to 103 atoms): 1,644 to 3,008 s each on 16 vCPUs (AMD EPYC, Intel Xeon).", "r²SCAN+rVV10 force constants in VASP, 4 runs (98 to 103 atoms): 457 to 1,155 s each on 16 vCPUs (AMD EPYC, Intel Xeon).", "r²SCAN+rVV10 elastic constants in VASP, 6 runs (98 to 103 atoms): 714 to 1,107 s each on 16 vCPUs (AMD EPYC, Intel Xeon).", "HSE06 levels in VASP, 4 runs (98 to 103 atoms): 197 to 326 s each on 16 vCPUs (AMD EPYC).", "r²SCAN optical spectrum in VASP, 4 runs (98 to 103 atoms): 409 to 1,090 s each on 16 vCPUs (AMD EPYC, Intel Xeon).", "r²SCAN response to a field in VASP (again, by damped steps, as the Born charges had missed their sum rule) (98 atoms): 3,013 s on 16 vCPUs (AMD EPYC)."]}